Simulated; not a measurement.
{"formula": "Cu3CrO6", "space_group": "R-3", "property": "phonon spectrum", "method": {"name": "harmonic phonons by finite displacements in r²SCAN", "program": "The DFT code for the forces and phonopy 4.13 for the interpolation, with our own scripts for the force constants and sums", "known_error": "In our tests on crystals that r²SCAN makes magnetic metals, the highest optical frequency at Γ, without any longitudinal shift, was typically 4% from the measured one and at worst 19% (12 crystals), but it gave a stable ferromagnet (hcp Co) a large imaginary mode in two programs."}, "notes": ["The force constants are from frozen waves at 4 distinct wavevectors, on a superlattice that is at least 11 Å across.", "Its magnetic state has less symmetry than its space group, as has any distortion that comes with it, which can split modes, and where it makes two kinds of one named point, the softer is listed.", "The electrons are smeared by 0.15 eV, which weakens any anomaly that comes from the Fermi surface.", "The sums over the modes are given whether or not the crystal survives to each temperature, and leave out anharmonicity, thermal expansion, the electrons' part and the spins' part.", "The k-points can move a metal's low modes far: in our tests a denser mesh raised one by half in one metal, and made a large imaginary one real in another.", "An instability that the Fermi surface causes between the calculated wavevectors could be missed, as could a weak one to a uniform strain.", "The Debye temperature is that of a Debye spectrum with the same mean frequency, and can lie far from the usual one, which rests on the sound waves.", "The dispersion's lines are in the reciprocal axes of the conventional cell, and run from Γ up to the wave that doubles the primitive cell. A point with * is interpolated, which is least sure for the lowest branches, and can make a real mode imaginary.", "Wavevectors q are in the reciprocal axes of the conventional cell.", "The remaining notes are on the crystal's structure and ground state.", "Without a U, r²SCAN can turn an insulating oxide or halide with moments into a metal.", "r²SCAN can give a metal moments that are too large, or that the real one lacks, and can choose the wrong order."], "caution": "Some of these results are doubtful; see the notes after them.", "structure": {"cell": {"a": 8.571, "c": 9.042}, "sites": [["Cu", "18f", 0.0319, 0.2865, 0.1981], ["Cr", "3a", 0, 0, 0], ["Cr", "3b", 0, 0, 0.5], ["O", "18f", 0.0126, 0.8211, 0.6115], ["O", "18f", 0.0187, 0.8331, 0.125]], "relaxed_in": "r²SCAN", "starting_structure": "a calculated one from the Alexandria database"}, "values": {"has_imaginary_modes": false, "highest_frequency_cm-1": 625, "optical_frequencies_at_gamma_cm-1": [91, 91, 93, 132, 145, 145, 153, 157, 157, 167, 181, 181, 195, 211, 211, 226, 231, 231, 246, 258, 272, 272, 296, 296, 300, 318, 318, 332, 332, 333, 337, 337, 386, 387, 387, 390, 425, 425, 448, 460, 460, 489, 489, 489, 513, 528, 528, 548, 551, 551, 574, 574, 582, 582, 588, 592, 625], "frequencies_at_zone_boundary_cm-1": {"q = (0, 1/2, 1)": [52, 82, 101, 109, 118, 121, 123, 133, 136, 147, 154, 157, 158, 176, 182, 187, 203, 213, 225, 233, 237, 246, 254, 261, 267, 272, 277, 287, 308, 314, 328, 331, 336, 343, 354, 369, 389, 400, 407, 419, 427, 446, 453, 456, 473, 482, 508, 513, 521, 526, 530, 540, 552, 570, 579, 584, 592, 599, 602, 607], "q = (0, 0, 3/2)": [71, 71, 96, 116, 116, 119, 128, 142, 146, 146, 149, 154, 154, 178, 178, 203, 203, 206, 211, 211, 236, 258, 258, 279, 279, 281, 286, 298, 298, 314, 314, 322, 333, 333, 363, 371, 405, 405, 413, 413, 441, 452, 452, 459, 478, 478, 495, 511, 512, 526, 526, 554, 554, 577, 580, 580, 593, 597, 597, 600], "q = (1/2, 0, 1/2)": [72, 81, 89, 91, 104, 113, 123, 129, 140, 145, 155, 160, 173, 182, 186, 194, 202, 211, 214, 230, 236, 241, 247, 253, 262, 273, 298, 305, 311, 318, 319, 326, 338, 346, 357, 368, 390, 393, 406, 425, 429, 436, 450, 461, 473, 489, 508, 510, 528, 532, 533, 536, 554, 566, 572, 585, 591, 593, 604, 614]}, "dispersion_cm-1": {"(ζ, 0, 0)": {"ζ = 0": [0, 0, 0, 91, 91, 93, 132, 145, 145, 153, 157, 157, 167, 181, 181, 195, 211, 211, 226, 231, 231, 246, 258, 272, 272, 296, 296, 300, 318, 318, 332, 332, 333, 337, 337, 386, 387, 387, 390, 425, 425, 448, 460, 460, 489, 489, 489, 513, 528, 528, 548, 551, 551, 574, 574, 582, 582, 588, 592, 625], "ζ = 3/4*": [65, 82, 98, 107, 114, 117, 125, 133, 140, 146, 155, 159, 170, 176, 181, 189, 202, 203, 221, 231, 237, 243, 252, 265, 273, 277, 286, 292, 304, 314, 318, 327, 338, 342, 351, 369, 392, 401, 405, 424, 435, 444, 448, 459, 478, 486, 491, 511, 517, 524, 534, 546, 554, 573, 574, 585, 591, 595, 602, 608], "ζ = 3/2": [52, 82, 101, 109, 118, 121, 123, 133, 136, 147, 154, 157, 158, 176, 182, 187, 203, 213, 225, 233, 237, 246, 254, 261, 267, 272, 277, 287, 308, 314, 328, 331, 336, 343, 354, 369, 389, 400, 407, 419, 427, 446, 453, 456, 473, 482, 508, 513, 521, 526, 530, 540, 552, 570, 579, 584, 592, 599, 602, 607]}, "(ζ, ζ, 0)": {"ζ = 0": [0, 0, 0, 91, 91, 93, 132, 145, 145, 153, 157, 157, 167, 181, 181, 195, 211, 211, 226, 231, 231, 246, 258, 272, 272, 296, 296, 300, 318, 318, 332, 332, 333, 337, 337, 386, 387, 387, 390, 425, 425, 448, 460, 460, 489, 489, 489, 513, 528, 528, 548, 551, 551, 574, 574, 582, 582, 588, 592, 625], "ζ = 1/3*": [68, 80, 90, 97, 108, 114, 125, 134, 143, 148, 158, 165, 168, 173, 184, 190, 195, 205, 224, 233, 237, 245, 250, 259, 269, 274, 282, 295, 308, 310, 327, 331, 339, 347, 355, 364, 386, 397, 408, 423, 428, 438, 452, 463, 472, 495, 508, 509, 515, 526, 534, 543, 555, 568, 575, 587, 589, 596, 603, 613], "ζ = 1/2": [52, 82, 101, 109, 118, 121, 123, 133, 136, 147, 154, 157, 158, 176, 182, 187, 203, 213, 225, 233, 237, 246, 254, 261, 267, 272, 277, 287, 308, 314, 328, 331, 336, 343, 354, 369, 389, 400, 407, 419, 427, 446, 453, 456, 473, 482, 508, 513, 521, 526, 530, 540, 552, 570, 579, 584, 592, 599, 602, 607]}, "(0, 0, ζ)": {"ζ = 0": [0, 0, 0, 91, 91, 93, 132, 145, 145, 153, 157, 157, 167, 181, 181, 195, 211, 211, 226, 231, 231, 246, 258, 272, 272, 296, 296, 300, 318, 318, 332, 332, 333, 337, 337, 386, 387, 387, 390, 425, 425, 448, 460, 460, 489, 489, 489, 513, 528, 528, 548, 551, 551, 574, 574, 582, 582, 588, 592, 625], "ζ = 3/4*": [65, 72, 102, 109, 110, 114, 127, 128, 131, 139, 157, 164, 167, 172, 185, 194, 201, 210, 220, 230, 233, 242, 264, 265, 271, 277, 283, 294, 309, 313, 324, 325, 336, 341, 345, 378, 395, 397, 402, 429, 430, 446, 453, 453, 475, 479, 482, 514, 519, 531, 532, 549, 553, 569, 571, 585, 588, 594, 601, 610], "ζ = 3/2": [71, 71, 96, 116, 116, 119, 128, 142, 146, 146, 149, 154, 154, 178, 178, 203, 203, 206, 211, 211, 236, 258, 258, 279, 279, 281, 286, 298, 298, 314, 314, 322, 333, 333, 363, 371, 405, 405, 413, 413, 441, 452, 452, 459, 478, 478, 495, 511, 512, 526, 526, 554, 554, 577, 580, 580, 593, 597, 597, 600]}}, "density_of_states": {"bin_width_cm-1": 40, "percent_of_modes": [0, 3, 7, 10, 8, 8, 8, 7, 8, 5, 6, 6, 6, 8, 9, 3]}, "mean_frequency_cm-1": 333, "mean_frequency_by_element_cm-1": {"Cu": 218, "Cr": 246, "O": 405}, "debye_temperature_of_the_mean_frequency_K": 639, "widest_gap_cm-1": 6, "branch_groups": [{"branches": 53, "range_cm-1": [0, 557], "kinetic_energy_percent": {"O": 56, "Cu": 33, "Cr": 11}}, {"branches": 7, "range_cm-1": [563, 625], "kinetic_energy_percent": {"O": 91}}], "zero_point_energy_meV_per_atom": 61.9, "vibrational_free_energy_meV_per_atom": {"50 K": 62, "100 K": 60, "200 K": 51, "298 K": 35, "600 K": -54, "1000 K": -227}, "vibrational_entropy_J_per_K_mol_atoms": {"50 K": 1.1, "100 K": 4.6, "200 K": 12.7, "298 K": 19.9, "600 K": 35.2, "1000 K": 47.4}, "isochoric_heat_capacity_J_per_K_mol_atoms": {"50 K": 2.7, "100 K": 7.9, "200 K": 15.8, "298 K": 19.7, "600 K": 23.4, "1000 K": 24.4}, "isochoric_specific_heat_at_298_K_J_per_g_K": 0.582, "mean_on_site_force_constant_N_per_m": {"Cu": 238, "Cr": 220, "O": 175}}, "ground_state": {"method": "r²SCAN", "program": "dft", "energy_above_hull_meV_per_atom": 191, "magnetic_order": "antiferromagnetic", "kind_of_order_is_decided_in_this_method": false}, "notes_on_the_results": {"notes": ["The zone's boundary is listed only where a wave doubles the cell. The softest mode there has 68% of its kinetic energy on Cu and 27% on Cr. Cu moves furthest.", "It's calculated as a metal, without LO–TO splitting, so if the real crystal has a gap, the top of each band of modes may be too low.", "The forces are those of its calculated antiferromagnetic order at 0 K.", "The remaining notes are on the crystal's structure and ground state.", "The magnetic order is undecided, since the lowest states are too close to rank with confidence.", "In its magnetic order, a distortion shifts atoms by up to 0.04 Å, which is averaged out in the structure that is given."]}, "run_times": {"this_property": ["r²SCAN single point, 181 runs (spin-polarised): from 2.4 min (40 atoms, 128 k-points) to 34 min (80 atoms, 64 k-points) on 16 vCPUs (Intel Xeon), summing to 39 h.", "phonopy, phonon spectrum and thermal properties from given force constants (20 atoms): 2 s on 4 vCPUs (Intel Xeon).", "phonopy, phonon density of states from given force constants (20 atoms): 1 s on 4 vCPUs (Intel Xeon).", "phonopy, phonon dispersion from given force constants (20 atoms): 1 s on 4 vCPUs (Intel Xeon).", "Together these used 631 vCPU-hours."]}}